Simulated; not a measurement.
{"formula": "Ti4FeRu3", "space_group": "Pmmm", "property": "Mössbauer parameters", "of": {"nucleus": "99Ru"}, "method": {"name": "r²SCAN", "program": "dft", "known_error": "In our tests its isomer shifts missed 11 measured ones by 0.06 mm/s on average, of a range of 1.9."}, "notes": ["The parameters are for atoms at rest. Velocities are for the γ ray of 89.4 keV. The coupling is eQVzz, for the excited level's tabulated quadrupole moment Q of +231 mb (Stone, IAEA, INDC(NDS)-0833, 2021). A site's number counts its element's sites in the structure's order.", "The hyperfine field rests on the calculated magnetic order, leaves out its orbital and dipolar parts, which can be as large, and isn't given as a value. In our tests on two oxides, with parallel spins, it was 0.9 and 2.9 times the measured one.", "The isomer shift is against Ru metal, from the density at the nucleus by a straight line that is fitted to the measured shifts of 11 sites. Four of those are complex ions, which we calculated in salts of our own choice. We haven't compared this nucleus's calculated couplings with measured ones.", "The gradients are those of the magnetic state, whose order, uneven filling of the orbitals or slight distortion can give a site a gradient or an asymmetry that the structure's symmetry forbids.", "The remaining notes are on the crystal's structure and ground state.", "r²SCAN puts the magnetic metals Cr, Fe and Co too low in energy beside many of their compounds, so one that has been made can seem unstable, most of all where that element is among its competing phases.", "A non-collinear magnetic order, of which none was calculated, may be lower.", "r²SCAN can give a metal moments that are too large, or that the real one lacks, and can choose the wrong order."], "caution": "Some of these results are doubtful; see the notes after them.", "values": {"sites": {"Ru1": {"isomer_shift_mm_per_s": 0.02, "quadrupole_coupling_mm_per_s": 0.09, "Vzz_1e21_V_per_m2": 1.18, "asymmetry": 0.23, "Vzz_axis": "along b", "contact_hyperfine_field_T": null}, "Ru2": {"isomer_shift_mm_per_s": 0.09, "quadrupole_coupling_mm_per_s": -0.01, "contact_hyperfine_field_T": null}}, "mean_isomer_shift_mm_per_s": 0.07}, "structure": {"cell": {"a": 3.054, "b": 4.299, "c": 8.582}, "sites": [["Ti", "1a", 0, 0, 0], ["Ti", "1c", 0, 0, 0.5], ["Ti", "2r", 0, 0.5, 0.2433], ["Fe", "1f", 0.5, 0.5, 0], ["Ru", "1h", 0.5, 0.5, 0.5], ["Ru", "2s", 0.5, 0, 0.2475]], "relaxed_in": "r²SCAN", "starting_structure": "a calculated one from the Alexandria database"}, "ground_state": {"method": "r²SCAN", "program": "dft", "energy_above_hull_meV_per_atom": 11, "magnetic_order": "antiferromagnetic"}, "notes_on_the_results": {"notes": ["At Ru1, a coarser mesh of k-points changes the quadrupole coupling by 0.02 mm/s.", "At Ru1 the calculation gives a contact hyperfine field of zero.", "At Ru2, a coarser mesh of k-points changes the quadrupole coupling by 0.01 mm/s.", "So its gradient, in 10²¹ V/m², isn't given as a value: Vzz = −0.157 along a and η = 0.96.", "At Ru2 the calculation gives a contact hyperfine field of size 6.0 T.", "By Löwdin's projections, Ru1's d orbitals hold 7.44 electrons, and dxy + dx²−y² − (dxz + dyz)/2 − dz² is +0.01, with z along the axis of Vzz; Ru2's d orbitals hold 7.44 electrons, and dxy + dx²−y² − (dxz + dyz)/2 − dz² is 0.00, with z along the axis of Vzz. These counts move charge from anions to cations, so they compare only between sites with like neighbours, and to about 0.03 electron. A positive imbalance makes Vzz more positive, but uneven p orbitals, which aren't counted, often outweigh it."]}, "run_times": {"this_property": ["r²SCAN single point with electric field gradients, 2 runs (16 atoms, spin-polarised): 2.0 min (864 k-points) and 6.1 min (352 k-points) on 16 vCPUs (AMD EPYC).", "r²SCAN single point (16 atoms, 352 k-points, spin-polarised): 5.6 min on 16 vCPUs (AMD EPYC).", "Together these used 3.7 vCPU-hours."]}}